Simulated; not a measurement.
{"material": "amorphous SiO₂/largely crystalline HfO₂ with an oxide layer of 75% Gd and 25% Ra", "family": "dipole layers between amorphous silica and largely crystalline hafnia", "design": {"dopant": "Gd", "codopant": "Ra", "share": 25}, "added_cations_1e14_per_cm2": {"Gd": 5.44, "Ra": 1.81}, "method": "Learned potentials made this structure. NEP89 quenched the two films, and PET-MAD relaxed them, and then, with every mass set to 25 u, melted the middle of the stack at 5000 K, held it at 3200 K for 4.5 ps, cooled it to 1400 K in 9 ps and then to 100 K, and relaxed it. r²SCAN in VASP at 420 eV (PAW, Γ point, dipole correction) then relaxed it for up to 12 steps, towards 0.12 eV/Å. Atoms tagged 0 stayed where the potentials put them, and those tagged 2 moved as one body. A threshold shift is the vacuum step of a blank, which is the same stack with a layer of HfO₂, less this stack's. The learned potential is poor for open 4f shells, so it melted Y in place of Gd, and only the DFT relaxation tells the two apart. There Gd is trivalent, with its 4f electrons held in the core, so their levels are left out of the gap. Our DFT code has no PAW file of Eu, Gd or Yb with 4f in the core, so VASP calculated these cells. The undoped ones are our DFT code's.", "check_against_measurements": "This method missed its check: for six elements, differences between mean shifts were 0.32 V off, where 0.25 was allowed and predicting no change gives 0.44. That supports a large change's direction, and not its size. The other quantities are unchecked. Measured with Gd alone, in other stacks: about −0.35 V from a cap of unknown dose, though +0.11 V without the gate's silicon overlayer (Caraveo-Frescas et al., Applied Physics Letters, 2012). No measured shift was compared for Ra.", "limits": "There is no silicon channel, gate metal or fixed charge, and the layer was put at the interface by hand. The potentials have no explicit long-range electrostatics. PET-MAD's energies favour large dipoles more than r²SCAN's do, so it probably exaggerates differences between layers. The slab's free faces can set its gap. The melt's height is fixed by an assumed volume for each oxide, which the added thickness mostly repeats.", "note": "This is one small glass. Its step scatters from glass to glass by 0.6 to 1.2 V, depending on the layer, so only the mean of many is a prediction. A state's shares are of its weight inside VASP's PAW spheres, and another division would give other shares.", "zero_of_the_shifts": "The blank only adds HfO₂ to HfO₂, which should shift nothing, yet its vacuum step lies 0.26 ± 0.05 V from that of the stack with no layer, for an unknown cause. So the zero of these shifts is unsure by about that much, and those from the blank were mostly more negative than the measured ones.", "threshold_shift_of_all_cells_V": {"mean": -0.665, "standard_error": 0.073, "cells": 128, "mean_from_the_stack_with_no_layer": -0.4}, "r2SCAN": {"vacuum_step_hafnia_less_silica_eV": -0.855, "slab_gap_eV": 4.307, "highest_filled_state_shares": {"O": 0.95, "Si": 0.0, "Hf": 0.0, "Gd": 0.05, "Ra": 0.0}, "lowest_empty_state_shares": {"O": 0.14, "Si": 0.0, "Hf": 0.85, "Gd": 0.01, "Ra": 0.0}, "threshold_shift_V": -0.247, "largest_force_left_eV_per_angstrom": 0.319, "dopants": {"Gd": {"effective_coordination_number": 5.35, "oxygen_bond_angstrom": 2.293, "share_of_its_oxygens_on_Si": 0.68, "share_of_its_oxygens_on_Hf": 0.4}, "Ra": {"effective_coordination_number": 6.68, "oxygen_bond_angstrom": 2.843, "share_of_its_oxygens_on_Si": 0.54, "share_of_its_oxygens_on_Hf": 0.69}}, "Si_O_Si_bridges": 39, "oxygens_on_one_Si": 18, "O_O_bonds": 0}, "structure_from_the_learned_potentials": {"cell_angstrom": [10.5, 10.5, 29.0], "elements": "O Si O Si O O Si Si O Si O Si O O O O Si O O O O Si Si O O O Si O O O O O Si O O O O Si O O O O Si O O Si Si Si O O O Si O O Si O O O O O O Si Si O O O O O Si Si Si Si O O O O O Hf O Hf O Hf O O O O Hf O O O Hf O O O Hf Hf O O O O O Hf O O O Hf O O O O O Hf Hf Hf Hf Hf Hf O O Hf O O O O Hf Hf O Hf O O Hf O Hf O O O O Hf Hf Hf O O O O Gd O O Gd O O O Gd Gd Gd Gd O Ra O O O Ra O O", "tags": "1100011110000011101010000110011010101000100101000000110010011111111111001212111211112212122112111112212212221221121221222122121222221111221212111111111111111111111", "positions_angstrom": [[7.565, 8.32, 14.949], [7.927, 1.216, 10.179], [5.775, 4.204, 5.342], [0.482, 7.724, 5.986], [7.397, 4.171, 7.352], [3.004, 3.605, 9.758], [9.177, 1.204, 12.935], [2.986, 8.921, 9.789], [6.997, 5.01, 13.014], [7.151, 4.893, 5.905], [1.87, 5.605, 8.221], [2.647, 4.184, 8.231], [4.549, 8.046, 6.243], [10.038, 4.964, 7.217], [7.124, 2.448, 9.455], [5.381, 3.756, 11.344], [5.751, 7.208, 9.671], [0.224, 9.252, 5.441], [7.284, 7.818, 9.669], [6.677, 8.81, 7.356], [8.068, 1.486, 11.752], [1.114, 0.074, 5.894], [10.056, 5.0, 5.586], [2.691, 8.866, 8.147], [0.391, 0.531, 7.262], [10.279, 5.4, 12.323], [3.723, 3.884, 11.227], [0.072, 7.45, 7.561], [1.223, 1.496, 5.113], [10.162, 5.932, 9.718], [4.25, 1.363, 14.096], [8.544, 4.627, 5.081], [7.932, 9.839, 14.86], [0.797, 4.043, 5.105], [3.031, 2.659, 12.138], [3.434, 2.932, 5.397], [7.158, 10.372, 9.689], [5.918, 7.465, 6.874], [4.088, 4.281, 7.496], [10.306, 6.548, 5.103], [3.387, 0.077, 18.479], [8.363, 1.619, 7.447], [0.286, 5.98, 8.242], [0.179, 3.462, 10.535], [2.669, 10.062, 5.947], [6.709, 4.795, 11.411], [9.507, 0.617, 8.069], [7.537, 9.067, 8.702], [5.611, 6.534, 8.167], [2.092, 7.518, 5.934], [8.942, 9.605, 8.174], [4.738, 3.371, 6.299], [1.784, 2.268, 14.593], [9.554, 1.108, 9.636], [7.131, 2.637, 7.837], [1.788, 3.089, 7.359], [8.187, 4.546, 10.809], [5.706, 2.26, 7.07], [6.842, 6.506, 5.937], [0.836, 7.864, 14.19], [8.844, 10.233, 13.568], [3.152, 2.573, 13.852], [0.411, 7.181, 15.624], [4.588, 8.306, 9.923], [3.312, 5.276, 11.907], [4.654, 0.013, 16.325], [0.186, 1.054, 12.42], [2.66, 10.455, 10.2], [5.268, 1.078, 15.336], [9.857, 4.783, 10.849], [1.808, 2.898, 5.721], [3.081, 8.616, 6.581], [0.343, 0.15, 18.115], [1.89, 9.04, 23.915], [7.043, 2.775, 18.31], [5.39, 9.038, 23.911], [7.086, 10.447, 18.157], [0.305, 6.494, 19.829], [9.769, 2.524, 17.75], [3.641, 2.641, 23.477], [10.364, 8.341, 19.226], [3.459, 1.595, 19.756], [10.373, 5.289, 18.266], [3.955, 5.516, 17.895], [3.643, 4.11, 22.086], [7.143, 4.109, 22.095], [5.531, 4.036, 17.445], [1.899, 6.597, 23.859], [1.746, 0.198, 20.333], [0.14, 4.113, 22.098], [7.14, 2.636, 23.481], [2.07, 7.838, 20.167], [5.393, 0.546, 20.16], [8.89, 6.596, 23.866], [3.653, 6.614, 19.7], [0.048, 1.571, 19.641], [3.218, 8.135, 17.901], [7.905, 7.792, 18.312], [1.994, 5.384, 20.217], [1.894, 3.789, 23.907], [7.145, 1.384, 21.895], [5.155, 9.507, 18.068], [3.649, 6.638, 21.9], [0.133, 1.387, 21.9], [8.821, 5.654, 20.241], [5.393, 5.228, 22.383], [0.138, 9.359, 22.101], [7.144, 6.637, 21.904], [10.41, 8.355, 16.649], [3.639, 9.358, 22.094], [8.889, 3.788, 23.914], [8.747, 4.152, 18.589], [3.858, 6.915, 16.326], [3.642, 7.89, 23.487], [1.756, 9.287, 18.863], [0.14, 7.892, 23.494], [8.891, 5.228, 22.39], [6.976, 5.351, 18.276], [5.392, 1.344, 23.847], [7.141, 7.889, 23.491], [3.64, 1.384, 21.895], [8.89, 0.106, 20.035], [7.143, 9.356, 22.096], [5.392, 6.594, 23.86], [9.084, 9.421, 18.043], [0.139, 2.64, 23.485], [4.304, 2.907, 18.525], [5.392, 10.472, 22.378], [0.143, 6.639, 21.909], [8.889, 9.04, 23.919], [1.889, 10.476, 22.383], [5.388, 3.786, 23.907], [6.918, 6.73, 19.805], [1.754, 6.44, 16.22], [3.629, 7.087, 14.286], [5.335, 8.027, 19.616], [1.889, 1.348, 23.851], [8.889, 10.476, 22.384], [7.242, 1.32, 19.734], [1.894, 5.229, 22.384], [5.736, 2.504, 16.01], [8.887, 1.346, 23.858], [8.895, 2.769, 20.107], [5.347, 5.504, 20.305], [7.433, 6.694, 16.388], [5.904, 6.115, 10.864], [8.844, 10.403, 16.131], [1.331, 1.613, 10.725], [6.739, 0.504, 14.824], [9.659, 6.17, 15.349], [5.48, 5.533, 15.834], [4.878, 5.51, 13.659], [8.948, 4.605, 14.042], [1.79, 6.827, 12.513], [8.041, 2.069, 16.274], [3.718, 3.948, 14.413], [1.695, 3.804, 17.016], [8.994, 2.36, 14.095], [5.529, 7.986, 16.812], [2.135, 7.939, 10.768], [1.152, 10.367, 15.119], [1.719, 2.601, 19.435], [8.108, 4.252, 16.198]]}, "structure_after_r2SCAN": {"cell_angstrom": [10.5, 10.5, 29.0], "elements": "O Si O Si O O Si Si O Si O Si O O O O Si O O O O Si Si O O O Si O O O O O Si O O O O Si O O O O Si O O Si Si Si O O O Si O O Si O O O O O O Si Si O O O O O Si Si Si Si O O O O O Hf O Hf O Hf O O O O Hf O O O Hf O O O Hf Hf O O O O O Hf O O O Hf O O O O O Hf Hf Hf Hf Hf Hf O O Hf O O O O Hf Hf O Hf O O Hf O Hf O O O O Hf Hf Hf O O O O Gd O O Gd O O O Gd Gd Gd Gd O Ra O O O Ra O O", "tags": "1100011110000011101010000110011010101000100101000000110010011111111111001212111211112212122112111112212212221221121221222122121222221111221212111111111111111111111", "positions_angstrom": [[6.92, 8.051, 14.435], [7.86, 1.207, 10.154], [5.775, 4.204, 5.342], [0.482, 7.724, 5.986], [7.397, 4.171, 7.352], [2.976, 3.557, 9.694], [8.922, 1.029, 12.929], [2.963, 8.92, 9.788], [6.952, 4.87, 12.954], [7.151, 4.893, 5.905], [1.87, 5.605, 8.221], [2.647, 4.184, 8.231], [4.549, 8.046, 6.243], [10.038, 4.964, 7.217], [7.071, 2.444, 9.438], [5.302, 3.745, 11.242], [5.731, 7.204, 9.68], [0.224, 9.252, 5.441], [7.266, 7.821, 9.672], [6.677, 8.81, 7.356], [7.917, 1.497, 11.718], [1.114, 0.074, 5.894], [10.056, 5.0, 5.586], [2.691, 8.866, 8.147], [0.391, 0.531, 7.262], [10.162, 5.316, 12.293], [3.642, 3.869, 11.151], [0.072, 7.45, 7.561], [1.223, 1.496, 5.113], [10.151, 5.936, 9.714], [3.721, 1.248, 13.977], [8.544, 4.627, 5.081], [7.397, 9.549, 14.577], [0.797, 4.043, 5.105], [2.888, 2.667, 12.012], [3.434, 2.932, 5.397], [7.103, 10.366, 9.651], [5.918, 7.465, 6.874], [4.088, 4.281, 7.496], [10.306, 6.548, 5.103], [2.713, -0.121, 18.156], [8.363, 1.619, 7.447], [0.286, 5.98, 8.242], [0.102, 3.425, 10.449], [2.669, 10.062, 5.947], [6.666, 4.734, 11.349], [9.507, 0.617, 8.069], [7.537, 9.067, 8.702], [5.611, 6.534, 8.167], [2.092, 7.518, 5.934], [8.942, 9.605, 8.174], [4.738, 3.371, 6.299], [1.417, 2.517, 14.34], [9.494, 1.085, 9.645], [7.131, 2.637, 7.837], [1.788, 3.089, 7.359], [8.122, 4.541, 10.687], [5.706, 2.26, 7.07], [6.842, 6.506, 5.937], [0.55, 7.946, 14.041], [8.433, 10.06, 13.419], [2.874, 2.649, 13.712], [0.198, 7.182, 15.447], [4.555, 8.286, 9.927], [3.213, 5.287, 11.749], [4.12, -0.14, 16.107], [-0.062, 0.884, 12.415], [2.659, 10.452, 10.213], [4.814, 0.899, 15.132], [9.789, 4.745, 10.799], [1.808, 2.898, 5.721], [3.081, 8.616, 6.581], [-0.364, 0.035, 17.904], [1.245, 8.888, 23.618], [6.466, 2.694, 18.082], [4.746, 8.885, 23.614], [6.498, 10.406, 17.942], [-0.312, 6.388, 19.564], [9.243, 2.405, 17.592], [2.996, 2.488, 23.18], [9.668, 8.236, 19.07], [2.821, 1.377, 19.461], [9.755, 5.24, 17.984], [3.465, 5.348, 17.642], [2.998, 3.958, 21.789], [6.498, 3.956, 21.798], [4.981, 3.868, 17.201], [1.254, 6.444, 23.562], [1.113, 0.013, 20.027], [-0.505, 3.96, 21.801], [6.495, 2.483, 23.184], [1.429, 7.664, 19.758], [4.747, 0.372, 19.863], [8.245, 6.444, 23.569], [3.058, 6.465, 19.409], [-0.537, 1.444, 19.413], [2.764, 7.943, 17.645], [7.331, 7.678, 18.113], [1.375, 5.25, 19.931], [1.249, 3.636, 23.61], [6.5, 1.231, 21.598], [4.532, 9.354, 17.858], [3.004, 6.486, 21.604], [-0.512, 1.234, 21.603], [8.2, 5.503, 19.977], [4.748, 5.075, 22.086], [-0.507, 9.206, 21.804], [6.498, 6.484, 21.607], [10.654, 8.318, 16.642], [2.994, 9.206, 21.797], [8.244, 3.635, 23.618], [8.188, 4.03, 18.338], [3.482, 6.757, 16.091], [2.997, 7.737, 23.191], [1.082, 9.073, 18.428], [-0.505, 7.739, 23.198], [8.246, 5.076, 22.094], [6.413, 5.208, 18.01], [4.747, 1.192, 23.55], [6.496, 7.736, 23.194], [2.994, 1.231, 21.598], [8.224, 0.007, 19.835], [6.498, 9.203, 21.8], [4.747, 6.442, 23.564], [8.388, 9.388, 18.0], [-0.506, 2.488, 23.188], [3.718, 2.685, 18.212], [4.747, 10.32, 22.081], [-0.502, 6.486, 21.612], [8.244, 8.887, 23.622], [1.244, 10.323, 22.087], [4.743, 3.634, 23.611], [6.31, 6.56, 19.529], [1.452, 6.175, 15.785], [3.353, 7.088, 14.076], [4.748, 7.859, 19.372], [1.244, 1.196, 23.555], [8.244, 10.323, 22.088], [6.6, 1.254, 19.494], [1.249, 5.076, 22.088], [5.334, 2.305, 15.803], [8.242, 1.193, 23.561], [8.27, 2.632, 19.872], [4.729, 5.337, 20.025], [7.011, 6.617, 16.148], [5.876, 6.115, 10.883], [8.208, 9.88, 15.979], [1.216, 1.536, 10.792], [6.244, 0.271, 14.582], [9.31, 6.328, 15.256], [5.107, 5.441, 15.652], [4.781, 5.63, 13.422], [8.855, 4.482, 14.06], [1.609, 6.812, 12.439], [7.604, 1.836, 16.09], [3.658, 3.938, 14.182], [1.219, 3.754, 16.919], [8.745, 2.133, 14.131], [5.084, 7.905, 16.592], [2.041, 7.944, 10.69], [1.026, 10.425, 14.965], [1.135, 2.451, 19.254], [7.788, 4.107, 16.04]]}, "run_times": ["melt and quench of 2 cells with the learned potential PET-MAD, 64 runs (163 atoms): 2,218 to 5,334 s each on 4 vCPUs (AMD EPYC, Intel Xeon).", "r²SCAN relaxation in VASP, 128 runs (163 atoms): 1,166 to 4,806 s each on 16 vCPUs (AMD EPYC, Intel Xeon).", "HSE06 single point in VASP, 4 runs (163 atoms): 1,309 to 2,585 s each on 16 vCPUs (AMD EPYC, Intel Xeon)."]}